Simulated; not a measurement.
{"formula": "VMoRh3", "space_group": "C2/c", "property": "magnetic ground state among collinear orders", "method": {"name": "r²SCAN", "program": "dft", "known_error": "On metals of V to Ni other than oxides and halides in our tests, it told rightly whether a magnet has a net moment or is an antiferromagnet in 82 of 96, made strong magnets' net moments 14% too large on average, and gave moments to 13 of 22 that have no magnetic order. Its competing phases and elements may have used any of our builds. Put on one zero, their energies agreed within 0.13 meV per atom in nine of ten, but about one magnetic run in fifty ended in another state."}, "values": {"magnetic_order": "none", "kind_of_order_is_decided_in_this_method": true, "net_moment_μB_per_formula_unit": 0.0}, "structure": {"cell": {"a": 4.618, "b": 13.774, "c": 4.616, "beta": 107.95}, "sites": [["V", "4e", 0, 0.1432, 0.25], ["Mo", "4e", 0, 0.3529, 0.25], ["Rh", "4e", 0, 0.5538, 0.25], ["Rh", "4e", 0, 0.7501, 0.25], ["Rh", "4e", 0, 0.9458, 0.25]], "relaxed_in": "r²SCAN", "starting_structure": "a calculated one from the Alexandria database"}, "ground_state": {"method": "r²SCAN", "program": "dft", "energy_above_hull_meV_per_atom": 75}, "notes_on_the_results": {"notes": ["No lower state came from starting with parallel or opposed spins."]}}